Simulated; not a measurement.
{"formula": "Zn2AlO2N", "space_group": "Cmc2_1", "property": "vacancy", "of": {"defect": "N vacancy", "charge": 0}, "method": {"name": "r²SCAN supercell, relaxed in a fixed cell", "program": "dft", "known_error": "In 25 pure metals the vacancy's energy was 0.3 eV from the measured one on average and up to 1.1 eV off, and five vacancies other than O's in compounds with a gap were 0.2 to 1.1 eV too low; no alloy or metallic compound was checked, and of magnetic compounds only two oxides, whose O vacancies were 0.3 and 0.9 eV too high."}, "notes": ["It is in a supercell of 96 atoms that repeats every 11.0 Å.", "In the compound the chemical potential of N is at most its element's, and wherever it is lower, the vacancy costs less by as much.", "This functional tends to spread electrons that may really be localised, with a distortion and a deep level, and no starting structure was made to localise a single one.", "Only the neutral defect was calculated, though in a crystal with a gap a charged one may cost less.", "The remaining notes are on the crystal's structure and ground state.", "The gap of an oxide of Zn, Cd, In or tetravalent Sn in r²SCAN is often half the real one."], "caution": "Some of these results are doubtful; see the notes after them.", "structure": {"cell": {"a": 9.463, "b": 5.531, "c": 5.169}, "sites": [["Zn", "8b", 0.1594, 0.1751, 0], ["Al", "4a", 0, 0.3406, 0.4963], ["O", "8b", 0.1551, 0.1761, 0.6045], ["N", "4a", 0, 0.3548, 0.1405]], "relaxed_in": "r²SCAN", "starting_structure": "a calculated one from the Alexandria database"}, "values": {"formation_energy_with_its_atom_put_in_its_element_eV": 3.56, "the_same_with_no_atom_moved_eV": 3.91, "element_as": "N₂ molecules", "change_of_net_moment_muB": null}, "ground_state": {"method": "r²SCAN", "program": "dft", "energy_above_hull_meV_per_atom": 10, "magnetic_order": "none"}, "notes_on_the_results": {"notes": ["Relaxing moves the nearest atoms: 2 Al by 0.09 Å outwards; 2 Zn by 0.18 Å inwards.", "It has no moment in this cell, where both spins share an odd number of electrons equally, though a lone vacancy would have at least one unpaired. The crystal's gap in r²SCAN is 2.30 eV, and the vacancy leaves 1.0 electrons in the conduction band or near it. Electrons or holes crowd the band of so small a cell, and an estimate of that, 0.68 eV, has been taken off the energy. Even so, the vacancy's energy can lie 0.5 eV from a lone one's.", "A learned potential (PET-OMat) gave DFT its first guess, and found no other low minimum by pushing the atoms around this vacancy."]}, "run_times": {"this_property": ["The learned potential PET-OMat, relaxations of a supercell with a vacancy (95 atoms, 1 defect position): 79 s on 16 vCPUs (AMD EPYC).", "r²SCAN relaxation in a fixed cell, 2 runs (9 k-points, 5 steps): 33 s (95 atoms) and 39 s (96 atoms) on 16 vCPUs (AMD EPYC).", "r²SCAN single point, 4 runs (95 atoms): from 22 s (9 k-points) to 92 s (9 k-points, spin-polarised) on 16 vCPUs (AMD EPYC), summing to 3.8 min.", "r²SCAN single point, 2 runs (12 atoms): 11 s (72 k-points) and 12 s (128 k-points) on 4 vCPUs (AMD EPYC).", "Together these used 1.7 vCPU-hours.", "Its runs, timed or not, include those on the perfect crystal, but not any shared ones behind its element's energy."]}}